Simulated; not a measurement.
{"formula": "La3CuGe3", "space_group": "Imm2", "property": "electric field gradients and quadrupole couplings", "method": {"name": "r²SCAN", "program": "dft", "known_error": "These runs use the DFT code's usual PAW data, as the ground state did."}, "notes": ["The gradients are for atoms at rest. Vzz is the tensor's principal value of largest size. A coupling is the size of eQVzz/h, for the isotope's tabulated quadrupole moment Q (Stone, IAEA, INDC(NDS)-0833, 2021). A site's number counts its element's sites in the structure's order.", "The gradients are those of the magnetic state, whose order, uneven filling of the orbitals or slight distortion can give a site a gradient or an asymmetry that the structure's symmetry forbids. Where it makes a site's atoms differ, the largest is given. An NQR line leaves out the hyperfine field of that order, which would split it.", "The remaining notes are on the crystal's structure and ground state.", "r²SCAN can give a metal moments that are too large, or that the real one lacks, and can choose the wrong order."], "caution": "Some of these results are doubtful; see the notes after them.", "structure": {"cell": {"a": 4.191, "b": 4.456, "c": 18.772}, "sites": [["La", "2a", 0, 0, 0], ["La", "2a", 0, 0, 0.367], ["La", "2b", 0, 0.5, 0.6842], ["Cu", "2b", 0, 0.5, 0.2519], ["Ge", "2a", 0, 0, 0.542], ["Ge", "2a", 0, 0, 0.8194], ["Ge", "2b", 0, 0.5, 0.1258]], "relaxed_in": "r²SCAN", "starting_structure": "a calculated one from the Alexandria database"}, "values": {"sites": {"La1": {"Vzz_1e21_V_per_m2": -1.78, "asymmetry": 0.57, "isotope": "139La", "quadrupole_coupling_size_MHz": 8.88, "highest_NQR_line_MHz": 1.84}, "La2": {"Vzz_1e21_V_per_m2": 7.06, "asymmetry": 0.19, "isotope": "139La", "quadrupole_coupling_size_MHz": 35.1, "highest_NQR_line_MHz": 7.5}, "La3": {"Vzz_1e21_V_per_m2": 1.87, "asymmetry": 0.25, "isotope": "139La", "quadrupole_coupling_size_MHz": 9.32, "highest_NQR_line_MHz": 1.98}, "Cu": {"Vzz_1e21_V_per_m2": 5.57, "asymmetry": 0.49, "Vzz_axis": "along b", "isotope": "63Cu", "quadrupole_coupling_size_MHz": 29.7, "highest_NQR_line_MHz": 15.4}, "Ge1": {"Vzz_1e21_V_per_m2": -10.3, "asymmetry": 0.47, "isotope": "73Ge", "quadrupole_coupling_size_MHz": 49.0, "highest_NQR_line_MHz": 8.02}, "Ge2": {"Vzz_1e21_V_per_m2": 2.22, "asymmetry": 0.69, "isotope": "73Ge", "quadrupole_coupling_size_MHz": 10.5, "highest_NQR_line_MHz": 1.69}, "Ge3": {"Vzz_1e21_V_per_m2": 10.6, "asymmetry": 0.86, "isotope": "73Ge", "quadrupole_coupling_size_MHz": 50.1, "highest_NQR_line_MHz": 7.82}}}, "ground_state": {"method": "r²SCAN", "program": "dft", "energy_above_hull_meV_per_atom": 48, "magnetic_order": "antiferromagnetic"}, "notes_on_the_results": {"notes": ["At La1, La2, La3, Ge1, Ge2 and Ge3, a coarser mesh of k-points may change the gradient by up to a quarter, or by 0.04 × 10²¹ V/m² where it is small.", "Where the asymmetry is near 1, Vzz's sign and axis say little."]}, "run_times": {"this_property": ["r²SCAN single point with electric field gradients (14 atoms, 546 k-points, spin-polarised): 3.4 min on 16 vCPUs (Intel Xeon).", "r²SCAN single point with electric field gradients on a coarser k-mesh as a check (14 atoms, 252 k-points, spin-polarised): 4.8 min on 4 vCPUs (Intel Xeon).", "Together these used 73 vCPU-minutes."]}}